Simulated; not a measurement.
{"formula": "Y6Fe2In", "space_group": "Immm", "property": "Bader charges", "method": {"name": "r²SCAN, with Bader's analysis of the density", "program": "our DFT code", "known_error": "In our tests on over 100 crystals, our DFT code's and VASP's mean charges of an element differed by 0.01 e in the median, and by about 0.3 e at most, in perchlorates, where our DFT code's match a calculation with all the electrons."}, "notes": ["Sites are numbered by element in the order of the structure's list, and are given only where an element's atoms differ by 0.05 e or more.", "A Bader charge is not an oxidation state: in a salt it's usually smaller, and in an alloy it also counts how the atoms share the space.", "Our own script averages the atoms' charges, and gives any maximum of the density on a bond between two like atoms of a non-metal or metalloid to those atoms.", "Electrons between the atoms, as in an electride, count as an atom's unless the density has a maximum there.", "The remaining notes are on the crystal's structure and ground state.", "r²SCAN puts the magnetic metals Cr, Fe and Co too low in energy beside many of their compounds, so one that has been made can seem unstable, most of all where that element is among its competing phases.", "r²SCAN can give a metal moments that are too large, or that the real one lacks, and can choose the wrong order."], "caution": "The crystal's structure or ground state is in some doubt; see the notes after the results.", "structure": {"cell": {"a": 9.676, "b": 9.719, "c": 10.139}, "sites": [["Y", "8l", 0, 0.2895, 0.2335], ["Y", "8m", 0.2039, 0, 0.1857], ["Y", "8n", 0.285, 0.3135, 0], ["Fe", "4g", 0, 0.1187, 0], ["Fe", "4i", 0, 0, 0.3911], ["In", "2b", 0, 0.5, 0.5], ["In", "2d", 0.5, 0, 0.5]], "relaxed_in": "r²SCAN", "starting_structure": "a calculated one from the Alexandria database"}, "values": {"mean_charges_e": {"Y": 1.07, "Fe": -2.0, "In": -2.4}, "charges_of_unlike_sites_e": {"Y1": 0.83, "Y2": 1.16, "Y3": 1.22, "Fe1": -1.87, "Fe2": -2.13, "In1": -2.53, "In2": -2.27}, "mean_basin_volumes_Å3": {"Y": 22.2, "Fe": 29.5, "In": 45.9}}, "ground_state": {"method": "r²SCAN", "program": "our DFT code", "energy_above_hull_meV_per_atom": 42, "magnetic_order": "ferromagnetic", "kind_of_order_is_decided_in_this_method": false}, "notes_on_the_results": {"notes": ["The remaining notes are on the crystal's structure and ground state.", "The magnetic order is undecided, since the lowest states are too close to rank with confidence."]}, "run_times": {"this_property": ["Our DFT code, r²SCAN single point with Bader charges (18 atoms, 192 k-points, spin-polarised): 92 s on 16 vCPUs (AMD EPYC)."]}}